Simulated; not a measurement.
{"formula": "Hg3AsS4Br", "space_group": "P6_3mc", "property": "shifts of the vibrations at Γ with pressure", "method": {"name": "harmonic modes at Γ, from force constants by perturbation theory in r²SCAN, in cells with 2% less and more volume, with the shape and atoms relaxed", "program": "The DFT code, with our own scripts for the modes and their slopes", "known_error": "In our tests on 14 insulators without moments, half of 62 measured slopes, all under 10 cm⁻¹ per GPa, were met within 0.4, and nine in ten within 1.1."}, "notes": ["A Grüneisen parameter is −d ln ν/d ln V, and a slope is that times the frequency over the bulk modulus, both at zero pressure and 0 K.", "Under 50 cm⁻¹ neither a Grüneisen parameter nor a slope counts as a value, since a small error in the forces can change them much.", "In our tests, two codes' Grüneisen parameters differed by up to 0.15 for lines above 170 cm⁻¹, and mostly by up to 0.4 for those from 90 to 150, and none under 90 was compared. For a line near 90 cm⁻¹ that pressure softens fast, they were −5.9 and −4.4.", "Polar modes are taken at their transverse frequencies.", "The values leave out spin–orbit coupling.", "The remaining notes are on the crystal's structure and ground state.", "The gap in r²SCAN is typically 20 to 30% too narrow, by our tests."], "values": {"highest_mode_slope_cm-1_per_GPa": 2.4, "highest_mode_gruneisen_parameter": 0.13, "least_gruneisen_parameter_of_modes_from_50_cm-1": 0.12, "modes": [{"frequency_cm-1": 20, "symmetry": "E2", "allowed_in": "Raman", "gruneisen_parameter": null, "slope_cm-1_per_GPa": null, "kinetic_energy_and_motion": "Hg 94%"}, {"frequency_cm-1": 24, "symmetry": "B2", "allowed_in": "neither Raman nor infrared", "gruneisen_parameter": null, "slope_cm-1_per_GPa": null, "kinetic_energy_and_motion": "Hg 95%"}, {"frequency_cm-1": 25, "symmetry": "A2", "allowed_in": "neither Raman nor infrared", "gruneisen_parameter": null, "slope_cm-1_per_GPa": null, "kinetic_energy_and_motion": "Hg 95%"}, {"frequency_cm-1": 26, "symmetry": "E1", "allowed_in": "Raman and infrared", "gruneisen_parameter": null, "slope_cm-1_per_GPa": null, "kinetic_energy_and_motion": "Hg 97%"}, {"frequency_cm-1": 32, "symmetry": "E2", "allowed_in": "Raman", "gruneisen_parameter": null, "slope_cm-1_per_GPa": null, "kinetic_energy_and_motion": "Hg 85%"}, {"frequency_cm-1": 43, "symmetry": "B1", "allowed_in": "neither Raman nor infrared", "gruneisen_parameter": null, "slope_cm-1_per_GPa": null, "kinetic_energy_and_motion": "Hg 74%"}, {"frequency_cm-1": 53, "symmetry": "E2", "allowed_in": "Raman", "gruneisen_parameter": 0.3, "slope_cm-1_per_GPa": 0.8, "kinetic_energy_and_motion": "Hg 82%"}, {"frequency_cm-1": 55, "symmetry": "E1", "allowed_in": "Raman and infrared", "gruneisen_parameter": 0.5, "slope_cm-1_per_GPa": 1.3, "kinetic_energy_and_motion": "Hg 87%"}, {"frequency_cm-1": 63, "symmetry": "E2", "allowed_in": "Raman", "gruneisen_parameter": 1.7, "slope_cm-1_per_GPa": 5.3, "kinetic_energy_and_motion": "Br 83%"}, {"frequency_cm-1": 66, "symmetry": "E1", "allowed_in": "Raman and infrared", "gruneisen_parameter": 1.7, "slope_cm-1_per_GPa": 5.3, "kinetic_energy_and_motion": "Br 86%"}, {"frequency_cm-1": 67, "symmetry": "A1", "allowed_in": "Raman and infrared", "gruneisen_parameter": 0.6, "slope_cm-1_per_GPa": 1.9, "kinetic_energy_and_motion": "Hg 54%, As 19%"}, {"frequency_cm-1": 81, "symmetry": "B1", "allowed_in": "neither Raman nor infrared", "gruneisen_parameter": 0.2, "slope_cm-1_per_GPa": 1.0, "kinetic_energy_and_motion": "Hg 33%, As 33%, S 18%"}, {"frequency_cm-1": 88, "symmetry": "E1", "allowed_in": "Raman and infrared", "gruneisen_parameter": 0.8, "slope_cm-1_per_GPa": 3.5, "kinetic_energy_and_motion": "As 44%, S 28%, Hg 25%"}, {"frequency_cm-1": 90, "symmetry": "A1", "allowed_in": "Raman and infrared", "gruneisen_parameter": 0.7, "slope_cm-1_per_GPa": 2.8, "kinetic_energy_and_motion": "Hg 66%, As 16%"}, {"frequency_cm-1": 91, "symmetry": "E2", "allowed_in": "Raman", "gruneisen_parameter": 0.9, "slope_cm-1_per_GPa": 4.2, "kinetic_energy_and_motion": "As 43%, S 27%, Hg 17%"}, {"frequency_cm-1": 93, "symmetry": "B1", "allowed_in": "neither Raman nor infrared", "gruneisen_parameter": 1.0, "slope_cm-1_per_GPa": 4.6, "kinetic_energy_and_motion": "Hg 60%, As 20%"}, {"frequency_cm-1": 100, "symmetry": "A1", "allowed_in": "Raman and infrared", "gruneisen_parameter": 1.5, "slope_cm-1_per_GPa": 7.4, "kinetic_energy_and_motion": "Br 69%, As 21%"}, {"frequency_cm-1": 114, "symmetry": "B1", "allowed_in": "neither Raman nor infrared", "gruneisen_parameter": 1.2, "slope_cm-1_per_GPa": 6.5, "kinetic_energy_and_motion": "Br 73%, Hg 20%"}, {"frequency_cm-1": 197, "symmetry": "E2", "allowed_in": "Raman", "gruneisen_parameter": 0.52, "slope_cm-1_per_GPa": 5.0, "kinetic_energy_and_motion": "S 92%"}, {"frequency_cm-1": 198, "symmetry": "E1", "allowed_in": "Raman and infrared", "gruneisen_parameter": 0.61, "slope_cm-1_per_GPa": 5.8, "kinetic_energy_and_motion": "S 91%"}, {"frequency_cm-1": 224, "symmetry": "B2", "allowed_in": "neither Raman nor infrared", "gruneisen_parameter": 0.5, "slope_cm-1_per_GPa": 5.4, "kinetic_energy_and_motion": "S 95%"}, {"frequency_cm-1": 225, "symmetry": "A2", "allowed_in": "neither Raman nor infrared", "gruneisen_parameter": 0.53, "slope_cm-1_per_GPa": 5.7, "kinetic_energy_and_motion": "S 95%"}, {"frequency_cm-1": 255, "symmetry": "A1", "allowed_in": "Raman and infrared", "gruneisen_parameter": 0.61, "slope_cm-1_per_GPa": 7.5, "kinetic_energy_and_motion": "S 96%"}, {"frequency_cm-1": 257, "symmetry": "B1", "allowed_in": "neither Raman nor infrared", "gruneisen_parameter": 0.64, "slope_cm-1_per_GPa": 7.9, "kinetic_energy_and_motion": "S 94%"}, {"frequency_cm-1": 259, "symmetry": "E2", "allowed_in": "Raman", "gruneisen_parameter": 0.4, "slope_cm-1_per_GPa": 5.0, "kinetic_energy_and_motion": "S 88%"}, {"frequency_cm-1": 259, "symmetry": "E1", "allowed_in": "Raman and infrared", "gruneisen_parameter": 0.38, "slope_cm-1_per_GPa": 4.8, "kinetic_energy_and_motion": "S 85%"}, {"frequency_cm-1": 277, "symmetry": "A1", "allowed_in": "Raman and infrared", "gruneisen_parameter": 0.46, "slope_cm-1_per_GPa": 6.1, "kinetic_energy_and_motion": "S 81%"}, {"frequency_cm-1": 278, "symmetry": "B1", "allowed_in": "neither Raman nor infrared", "gruneisen_parameter": 0.4, "slope_cm-1_per_GPa": 5.4, "kinetic_energy_and_motion": "S 85%"}, {"frequency_cm-1": 278, "symmetry": "E1", "allowed_in": "Raman and infrared", "gruneisen_parameter": 0.23, "slope_cm-1_per_GPa": 3.1, "kinetic_energy_and_motion": "S 99%"}, {"frequency_cm-1": 280, "symmetry": "E2", "allowed_in": "Raman", "gruneisen_parameter": 0.27, "slope_cm-1_per_GPa": 3.7, "kinetic_energy_and_motion": "S 98%"}, {"frequency_cm-1": 313, "symmetry": "E2", "allowed_in": "Raman", "gruneisen_parameter": 0.29, "slope_cm-1_per_GPa": 4.4, "kinetic_energy_and_motion": "S 68%, As 32%; stretches As–S"}, {"frequency_cm-1": 317, "symmetry": "E1", "allowed_in": "Raman and infrared", "gruneisen_parameter": 0.36, "slope_cm-1_per_GPa": 5.5, "kinetic_energy_and_motion": "S 70%, As 30%; stretches As–S"}, {"frequency_cm-1": 383, "symmetry": "A1", "allowed_in": "Raman and infrared", "gruneisen_parameter": 0.12, "slope_cm-1_per_GPa": 2.2, "kinetic_energy_and_motion": "S 75%, As 25%; stretches As–S"}, {"frequency_cm-1": 383, "symmetry": "B1", "allowed_in": "neither Raman nor infrared", "gruneisen_parameter": 0.13, "slope_cm-1_per_GPa": 2.4, "kinetic_energy_and_motion": "S 73%, As 27%; stretches As–S"}], "bulk_modulus_GPa": 21, "percent_change_of_axes_for_1_percent_of_volume": {"a": 0.07, "c": 0.85}}, "structure": {"cell": {"a": 7.505, "c": 9.626}, "sites": [["Hg", "6c", 0.496, 0.504, 0], ["As", "2a", 0, 0, 0.0128], ["S", "2b", "1/3", "2/3", 0.1328], ["S", "6c", 0.1492, 0.8508, 0.3874], ["Br", "2b", "1/3", "2/3", 0.7174]], "relaxed_in": "r²SCAN", "starting_structure": "a measured one from the Crystallography Open Database"}, "ground_state": {"method": "r²SCAN", "program": "dft", "energy_above_hull_meV_per_atom": 8, "magnetic_order": "none"}, "notes_on_the_results": {"notes": ["A separate calculation of its harmonic spectrum, by frozen waves, found no imaginary mode at its own wavevectors."]}, "run_times": {"this_property": ["r²SCAN relaxation in a fixed cell, 5 runs (18 atoms, 100 k-points): from 17 s (3 steps) to 25 s (5 steps) on 16 vCPUs (AMD EPYC), summing to 1.8 min.", "r²SCAN DFPT Γ-point phonons with their ground state, 3 runs (18 atoms, 48 k-points): 54 to 72 s each on 16 vCPUs (Intel Xeon), summing to 3.1 min.", "Together these used 79 vCPU-minutes."]}}